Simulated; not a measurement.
{"step": "SiH3CH3* → SiH2CH3* + H*", "covered_by": "Cl*, 14 in the cell, or 10.3 a nm²", "face": "C54-TiSi₂(111)", "about": "Part of a network of reactions for the thermal atomic layer deposition of TiSi2 on itself. The slab was cut from the crystal at rev-vdW-DF2's lattice (a = 4.805, b = 8.267, c = 8.541 Å), and is 6.9 Å thick, with its lowest 42% of atoms held and Si outermost. In rev-vdW-DF2 it had the lowest surface energy of 26 endings of 9 low-index faces that aren't polar, each in its smallest cell, at chemical potentials midway between those of the film's equilibria with its two neighbouring solids. In rev-vdW-DF2's tests of this slab with Cl, CO and an adatom, a finer k-mesh than the energies' moved an energy of adsorption by up to 0.01 eV (1.1%), a wider cell (where the site was the same) by 0.006 eV (0.5%), and more held layers by 0.04 eV (3.5%), where the percentages are of those energies' mean size. The film is taken to be this form of the crystal, though it may grow in another, or be amorphous.", "method": "Plane-wave PAW DFT in our DFT code. rev-vdW-DF2 made the structures and vibrations, from starts that learned potentials proposed, and r²SCAN+rVV10, optB88-vdW and RPBE are single points on those structures. optB88-vdW is close kin to rev-vdW-DF2, so their agreement shows little. RPBE has no dispersion, so it binds large fragments too weakly, to the slab and to each other. A star marks what is adsorbed. Energies are electronic, with no zero-point energy unless they say so. PET-MAD ran with D3 dispersion. The slab is Ti24Si48, with its lowest 30 atoms held, in a cell of 1.36 nm² by 25 Å, with a dipole correction. Its k-mesh is 2×2 shifted for structures and 3×3 for energies, which are extrapolated from a Gaussian smearing of 0.2 eV. Each energy had a search for lower electronic states. rev-vdW-DF2's also tested for a magnet, and the other methods have spin only where it found one. In a bond or a structure the slab's atoms are marked (s) and the layer's (l), and z is from the slab's highest atom under the layer alone. Atoms count as bonded within 1.22 times the sum of their covalent radii plus 0.1 Å, and hollows of different stacking aren't told apart. Wavenumbers are with the slab held still, so by the reduced mass the stretch of a bond to one of its atoms is too low, by up to about half where that atom is much the lighter. The layer is held still too, so the stretch of a heavy atom's bond to one of its light atoms can be several times too low. The layer's copies are spectators, and whatever the equation names is added to them. Every structure has that same count, which stay whole on the slab but are arranged anew, and its energy is taken against the layer alone, as its own search arranged it, which needn't be the lowest way. What is added can squeeze the spectators into the rest of a small cell, which can cost more than on a wide face at this coverage. Only a metal atom that is added, bare or in a complex, may bond to spectators, and not if one of its ligands is their like. Any other bond to one counts as another species, and so as another step. Whether such a layer would form, or last at a process's temperature, isn't tested here. Each reactant and product is at its lowest found, in a cell of its own with the whole layer. But SiH3CH3* was sought by landing the free molecule, so a lower form may lie behind a barrier. A path may pass through such a form, and the values still count from the given one.", "the_layer_alone_in_rev-vdW-DF2": {"copies_by_their_bonds": {"Cl to 1 Si and 1 Ti": 6, "Cl to 1 Si": 6, "Cl to 1 Si and 2 Ti": 2}, "it_rebuilds_the_face": "It moves atoms of the slab by up to about 1.6 Å."}, "search": "The learned potential PET-MAD began 18 scans and 40 guesses with the bonds half made, tried tops in 112 further arrangements of the spectators, and refined the lowest. DFT tried 3 of its lowest paths, and a lower one may exist. Moves between sites, of the spectators too, are taken to be faster than the step.", "known_errors": ["Against 15 barriers of small molecules on Ru, Rh, Ir and NiAl, derived from measurements (three are those of functionals that match molecular beams, one of them RPBE), the mean absolute error was 0.41 eV (46% of the mean size) in rev-vdW-DF2, 0.50 (55%) in r²SCAN+rVV10, 0.35 (39%) in optB88-vdW and 0.16 (18%) in RPBE. On average rev-vdW-DF2 put the 7 from the gas 0.56 eV (77%) too low, the 5 splittings on the surface 0.29 eV (31%) too low and the 3 recombinations 0.28 eV (22%) too high. In rev-vdW-DF2, 29 differences between them of over 0.2 eV (0.87 on average) were 58% off, and 86% had the right sign. So rev-vdW-DF2 missed our pass mark (0.2 eV and 25%, with differences under 50% off and 85% right in sign). RPBE met it. Trends between faces are barely tested. No measured case had a halogen, a precursor or a large ligand, or was on Mo or a silicide.", "That check is of clean faces. Among spectators only two values were checked, water's binding among O on Ru and CO's barrier to burning among O on Rh (with 0.44 of a layer, against the measured 0.5), and the mean absolute error was 0.18 eV (20% of the mean size) in rev-vdW-DF2, 0.33 (37%) in r²SCAN+rVV10, 0.18 (21%) in optB88-vdW and 0.27 (30%) in RPBE. These are too few for a pass.", "A lower arrangement may exist. A fragment that is no step's reactant has seldom had such a start.", "Of 161 random states and tops on covered faces, a search twice as long from another seed found one lower by over 0.1 eV for 29 (18%), by 1.12 eV at most, and only a higher one for 25. It found one for 1 of the 2 that had none.", "In 14 random cases with no spin in the narrower cells, VASP's r²SCAN+rVV10 gave the saddles' heights over their two ends within 0.008 eV of this program's on average (1.0% of their mean size), and 0.04 eV at worst."], "outcome": "The top is a saddle that was converged on DFT's forces, with a negative curvature along its mode. DFT relaxations from its two sides gave the structures before and after it. Those could stop at 0.05 eV/Å, so either may be a shelf and no true minimum.", "top_above_the_reactants_eV": {"covered": {"r²SCAN+rVV10": 1.61, "RPBE": 2.26}}, "top_above_the_free_molecule_eV": {"covered": {"r²SCAN+rVV10": 1.36, "optB88-vdW": 1.31, "RPBE": 2.42, "signs": "agree"}}, "top_above_the_products_eV": {"covered": {"r²SCAN+rVV10": 1.99, "optB88-vdW": 1.58, "RPBE": 1.42}}, "reaction_energy_eV": {"covered": {"r²SCAN+rVV10": -0.38, "optB88-vdW": 0.09, "RPBE": 0.84, "signs": "differ"}, "clean": {"rev-vdW-DF2": -0.37, "r²SCAN+rVV10": -0.41, "optB88-vdW": -0.31, "RPBE": -0.3}}, "rates": {"about": "By transition-state theory, at kT/h over the highest in free energy of the top and the two sides, with no tunnelling, diffusion or count of equivalent paths. Where two fragments meet, a constant is per site, and is to be multiplied by both coverages. The adsorbate's atoms vibrate harmonically on a rigid slab, with imaginary modes and those under 50 cm⁻¹ raised to that, which understates the entropy of what is loosely bound. They leave out the layer's own vibrations and the entropy of its arrangements.", "°C": [200, 300, 400], "forward": {"rev-vdW-DF2_zero_point_change_to_the_top_eV": -0.04, "rev-vdW-DF2_prefactor_over_the_top_at_300_°C_per_s": "1.2e+11", "log10_rate_constant_per_s": {"rev-vdW-DF2": [-4.4, -1.7, 0.2], "r²SCAN+rVV10": [-5.6, -2.7, -0.7], "optB88-vdW": [-6.3, -3.3, -1.1], "RPBE": [-12.5, -8.4, -5.5], "range": [8.1, 6.7, 5.7], "range_without_RPBE": [1.9, 1.6, 1.3]}}, "backward": {"rev-vdW-DF2_zero_point_change_to_the_top_eV": -0.01, "rev-vdW-DF2_prefactor_over_the_top_at_300_°C_per_s": "6.9e+13", "log10_rate_constant_per_s": {"rev-vdW-DF2": [-3.9, -0.7], "r²SCAN+rVV10": [-7.3, -3.5, -0.9], "optB88-vdW": [-3.0, 0.1, 2.2], "RPBE": [-1.3, 1.4, 3.4], "range_without_RPBE": [4.3, 3.6, 3.1]}}, "from_the_gas": {"about": "Of an ideal gas that is trapped at every collision, and then either leaves or takes this step, on 15 sites a nm². It assumes a free way to where the path begins, which may be a ready hole in the layer, so the real chance may be orders of magnitude lower.", "collisions_per_site_and_s_at_10_Pa": [12000.0, 11000.0, 10000.0], "log10_chance_per_collision_if_the_way_in_is_free": {"rev-vdW-DF2": [-16.9, -14.5, -12.8], "r²SCAN+rVV10": [-18.2, -15.5, -13.6], "optB88-vdW": [-17.7, -15.1, -13.3], "RPBE": [-29.5, -24.9, -21.6], "range": [12.6, 10.4, 8.8], "range_without_RPBE": [1.3, 1.0, 0.8]}}}, "in_rev-vdW-DF2": {"apart": {"SiH3CH3*": "it lies clear of the slab", "SiH2CH3*": "Si to 2 Si and 1 Ti; H to 1 Ti; H to 1 Si", "H*": "H to 2 Si"}, "along_the_path": {"before": {"eV_against_the_top_on_the_structures_mesh": -1.23, "parting_Si5–H6_Å": 1.49, "bonded": "it lies clear of the slab"}, "top": {"eV_against_the_top_on_the_structures_mesh": 0.0, "parting_Si5–H6_Å": 2.08, "bonded": "Si to 1 Si; H to 1 Si"}, "after": {"eV_against_the_top_on_the_structures_mesh": -0.6, "parting_Si5–H6_Å": 3.12, "bonded": "Si to 1 Si; H to 1 Si and 1 Ti"}}, "at_the_top": {"bonds_to_the_slab_Å": {"Si5–Si(s)": [2.75], "H6–Si(s)": [1.58]}, "own_bonds_Å": {"C1–H2": 1.1, "C1–H3": 1.1, "C1–H4": 1.1, "C1–Si5": 1.87, "Si5–H7": 1.48, "Si5–H8": 1.49}, "bader_charge_e": -0.2, "bader_charges_e": {"C1": -0.74, "H2": 0.04, "H3": 0.04, "H4": 0.03, "Si5": 2.29, "H6": -0.62, "H7": -0.63, "H8": -0.62}, "work_function_eV": {"the_layer_alone": 5.46, "with_it": 5.0}, "wavenumbers_cm-1": "729i 73 102 129 158 184 201 452 593 618 674 690 802 861 917 1236 1389 1402 1722 2179 2227 2933 3027 3070", "to_the_nearest_spectators_Å": ["H6–Cl(l) 2.68", "H8–Cl(l) 2.72", "Si5–Cl(l) 3.03"]}}, "notes": ["SiH3CH3* is bound differently on the clean face (Si to 1 Ti; H to 1 Ti), so the two faces' values are of unlike states.", "The clean face's top is no saddle.", "The two faces' tops are bound in unlike ways, so their difference includes a change of path.", "In RPBE the reactant lies above the free molecule at this structure, so barriers and rates from that state mean little there."], "doubts": ["Some of these results are doubtful; see the notes after them."], "notes_on_the_results": {"doubts": ["SiH3CH3*, with the layer, moves an atom of the slab by about 2.01 Å, so it doesn't simply lie on the face as that was cut.", "SiH2CH3*, with the layer, moves an atom of the slab by about 2.0 Å, so it doesn't simply lie on the face as that was cut.", "H*, with the layer, moves an atom of the slab by about 2.08 Å, so it doesn't simply lie on the face as that was cut.", "In rev-vdW-DF2 1 of 4 starts of H* didn't stay as they were. The lowest of those moved an atom of the surface by 2.3 Å, 0.01 eV below the given state, which may be short-lived.", "The top, with the layer, moves an atom of the slab by about 2.15 Å, so it doesn't simply lie on the face as that was cut."]}, "run_times": ["a search for a fragment's layers with the learned potential PET-MAD (96 atoms): 2,036 s on 16 vCPUs (AMD EPYC).", "anneals by molecular dynamics, and relaxations with a learned potential, and not DFT (86 atoms): 77 s on one shared H100.", "relaxations with a learned potential, and not DFT (86 atoms): 2 s on one shared H100.", "rev-vdW-DF2 relaxation of a slab in our DFT code, 5 runs (86 atoms): 74 to 149 s each on 16 vCPUs (AMD EPYC).", "rev-vdW-DF2 single point on a slab in our DFT code, with a search for lower electronic states, 6 runs (86 to 94 atoms): 24 to 871 s each on 16 vCPUs (AMD EPYC, Intel Xeon).", "a search for a fragment's poses with the learned potential PET-MAD (80 atoms): 201 s on 16 vCPUs (AMD EPYC).", "a search for a step's saddles with the learned potential PET-MAD, 2 runs (80 to 94 atoms): 864 to 1,709 s each on 16 vCPUs (AMD EPYC, Intel Xeon).", "a search for a fragment's poses among spectators with the learned potential PET-MAD (94 atoms): 916 s on 16 vCPUs (AMD EPYC).", "rev-vdW-DF2 search for a saddle and its ends in our DFT code, with the learned potential PET-MAD choosing the steps (94 atoms): 903 s on 16 vCPUs (AMD EPYC).", "r²SCAN+rVV10 single point on a slab in our DFT code, with a search for lower electronic states, 3 runs (86 to 94 atoms): 110 to 192 s each on 16 vCPUs (AMD EPYC).", "optB88-vdW single point on a slab in our DFT code, with a search for lower electronic states, 3 runs (86 to 94 atoms): 44 to 93 s each on 16 vCPUs (AMD EPYC, Intel Xeon).", "RPBE single point on a slab in our DFT code, with a search for lower electronic states, 3 runs (86 to 94 atoms): 36 to 58 s each on 16 vCPUs (AMD EPYC).", "rev-vdW-DF2 force constants of an adsorbate by finite differences in our DFT code, 2 runs (94 atoms): 479 to 491 s each on 16 vCPUs (AMD EPYC, Intel Xeon)."]}